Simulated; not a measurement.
{"formula": "AgBi2CuO2Se2", "space_group": "P-4m2", "property": "effective masses", "method": {"name": "r²SCAN without spin–orbit coupling or phonons, as the bare bands' conductivity masses, averaged over each edge's carriers at 300 K", "program": "The DFT code and BoltzTraP2 26.3.1", "known_error": "Without spin–orbit coupling, masses in compounds of Tl, Pb, Bi, Po or At can be far off, and in our tests on two lead chalcogenides were about four times the measured ones or more."}, "notes": ["A carrier's mass is the harmonic mean over directions.", "The distance to the next band is the least at one k-point, among the states within 0.1 eV of the edge.", "Spin–orbit coupling on its heavy atoms can change the masses markedly.", "Coordinates of k are in the reciprocal axes of the conventional cell.", "The remaining notes are on the crystal's structure and ground state.", "r²SCAN binds monovalent Cu in oxides too weakly against divalent Cu and the metal, by about 0.1 eV for each Cu atom in our test against measurement. So it makes Cu₂O unstable against CuO and Cu, though the real one is stable.", "The ground state's two gaps alone don't show whether spin–orbit coupling has inverted the bands.", "r²SCAN puts Cu's and Ag's filled d levels too high, so such a compound's gap is typically 0.6 to 1.1 eV too narrow, and can close.", "With spin–orbit coupling a gap in r²SCAN is usually too narrow, unless the bands are inverted, so it needn't be nearer the real one than the gap without."], "values": {"electron_mass_mₑ": 0.23, "electron_masses_by_direction_mₑ": {"in the ab plane": 0.18, "along c": 0.55}, "electron_density_of_states_mass_mₑ": 0.24, "effective_density_of_conduction_states_at_300_K_per_cm3": 2.9e+18, "conduction_bottom_at": "Z", "distance_to_the_next_conduction_band_eV": 0.23, "hole_mass_mₑ": 0.72, "hole_masses_by_direction_mₑ": {"in the ab plane": 0.58, "along c": 1.4}, "hole_density_of_states_mass_mₑ": 2.5, "effective_density_of_valence_states_at_300_K_per_cm3": 1e+20, "valence_top_at": "near k = (0.19, 0.19, 0)", "distance_to_the_next_valence_band_eV": 0.41}, "structure": {"cell": {"a": 3.949, "c": 9.36}, "sites": [["Ag", "1a", 0, 0, 0], ["Bi", "2g", 0, 0.5, 0.367], ["Cu", "1b", 0.5, 0.5, 0], ["O", "1c", 0.5, 0.5, 0.5], ["O", "1d", 0, 0, 0.5], ["Se", "2g", 0, 0.5, 0.8104]], "relaxed_in": "r²SCAN", "starting_structure": "a calculated one from the Open Quantum Materials Database"}, "ground_state": {"method": "r²SCAN", "program": "dft", "energy_above_hull_meV_per_atom": 27, "magnetic_order": "none"}, "run_times": {"this_property": ["r²SCAN single point with band energies, 2 runs (8 atoms, 144 k-points): 11 s (bands at 1 k-point) and 21 s (bands at 50 k-points) on 4 vCPUs (AMD EPYC).", "r²SCAN single point with band energies, 5 runs (8 atoms, 144 k-points): from 17 s (bands at 225 k-points) to 18 s (bands at 320 k-points) on 16 vCPUs (AMD EPYC), summing to 88 s.", "BoltzTraP2, band interpolation and Boltzmann transport (8 atoms, 5 bands, 734 irreducible k-points): 22 s on 4 vCPUs (Intel Xeon).", "Together these used 27 vCPU-minutes."]}}